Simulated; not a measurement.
{"formula": "NaYbCl4", "space_group": "P2/c", "property": "Bader charges", "method": {"name": "r²SCAN+rVV10, with Bader's analysis of the density", "program": "our DFT code", "known_error": "In our tests on over 100 crystals, our DFT code's and VASP's mean charges of an element differed by 0.01 e in the median, and by about 0.3 e at most, in perchlorates, where our DFT code's match a calculation with all the electrons."}, "notes": ["A Bader charge is not an oxidation state: in a salt it's usually smaller, and in an alloy it also counts how the atoms share the space.", "Our own script averages the atoms' charges, and gives any maximum of the density on a bond between two like atoms of a non-metal or metalloid to those atoms.", "The values leave out spin–orbit coupling.", "The remaining notes are on the crystal's structure and ground state.", "r²SCAN binds trivalent Yb too weakly, by about 0.6 eV for each Yb atom beyond its usual error, and divalent YbCl₂ by 0.4, in our tests against measurement. It also puts Yb's filled 4f levels too high, which narrows the gap of a compound of divalent Yb or closes it.", "Beside the open 4f shell of trivalent Ce, Eu or Yb, the gap in r²SCAN+rVV10 usually opens at the 4f levels, and was 4 to 8 times too narrow in our tests on five oxides.", "r²SCAN+rVV10 can choose the wrong magnetic order, or give one to a crystal that really has none."], "caution": "The crystal's structure or ground state is in some doubt; see the notes after the results.", "structure": {"cell": {"a": 6.115, "b": 7.608, "c": 6.719, "beta": 91.77}, "sites": [["Na", "2e", 0, 0.1414, 0.25], ["Yb", "2f", 0.5, 0.6507, 0.25], ["Cl", "4g", 0.2483, 0.1239, 0.5919], ["Cl", "4g", 0.2695, 0.393, 0.07]], "relaxed_in": "r²SCAN+rVV10", "starting_structure": "a guess, made by putting other elements into another crystal's structure, and relaxing or resizing it with learned potentials"}, "values": {"mean_charges_e": {"Na": 0.89, "Yb": 2.07, "Cl": -0.74}, "mean_basin_volumes_Å3": {"Na": 9.1, "Yb": 13.9, "Cl": 33.1}}, "ground_state": {"method": "r²SCAN+rVV10", "program": "our DFT code", "energy_above_hull_meV_per_atom": 0, "magnetic_order": "antiferromagnetic", "kind_of_order_is_decided_in_this_method": false}, "notes_on_the_results": {"notes": ["The remaining notes are on the crystal's structure and ground state.", "The magnetic order is undecided, since the states that were compared may fill their orbitals differently.", "Against the structure on which the magnetic orders were first compared, the lowest one's relaxation strains the crystal by up to 2.0% and shifts atoms by up to 0.04 Å."]}, "run_times": {"this_property": ["Our DFT code, r²SCAN+rVV10 single point with Bader charges (24 atoms, 64 k-points, spin-polarised): 3.9 min on 16 vCPUs (Intel Xeon)."]}}